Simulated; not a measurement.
{"defect": "interstitial H", "place": "3.2 Å inside the electrode from interface 1", "stack": "amorphous HfO₂ between TaN(001) electrodes with 4.8 more O per nm²", "series": ["Interstitial H, in a stack of amorphous HfO₂ between TaN(001) electrodes with 4.8 more O per nm², by its depth", "Interstitial H inside the electrode, for amorphous HfO₂ between electrodes, by the electrode"], "model": "The clean cell has 313 atoms and an area of 126 Å², with sides of 11.2 and 11.2 Å. It repeats the electrode and the oxide with no vacuum, so it's a shorted capacitor with two interfaces, whose outer planes of metal are 19.8 Å apart. The electrode is 5 atomic planes of stoichiometric rock-salt TaN(001). It has r²SCAN's lattice. The oxide has 6 O atoms beyond its formula for each interface. So thin a glass lies partly in layers along the electrodes. The learned potential PET-MAD melted the oxide and cooled it over 19 ps to its bulk's density, with springs that kept the electrode whole and the layers from mixing. r²SCAN took the lowest of 3 such stacks, tried 14 local disturbances on it (none of the last round lowered it by over 0.06 eV), and relaxed its atoms and period. It is one model, and a real interface has many structures. A barrier comes from a straight line through the oxide's inner potentials, extended towards the metal, though in a glass they can bend. ", "method": "Plane-wave PAW DFT, with waves that fade out about a cutoff of 510 eV and end at 561, a shifted 2×2×1 k-mesh and 0.2 eV of Gaussian smearing, extrapolated to none. The meta-GGA r²SCAN relaxed all the atoms. The screened hybrid HSE06, the meta-GGA LAK and the GGA PBEsol are single points on its structures. Each functional's last run had a search for lower electronic states, and a free spin unless a note says otherwise. A hybrid gives the oxide the widest gap of these, and is the least suited to the metal. The learned potential PET-MAD tried it in 14 voids of this region, and relaxed 26 more starts around the best. r²SCAN relaxed 5 of the resulting forms. Before r²SCAN's lowest form was chosen, another learned potential relaxed 64 distortions of the best so far, and r²SCAN relaxed 3 of the new forms that it gave. The lattice is the clean stack's. Every formation energy includes r²SCAN's step to a 4×4×1 mesh, which is −0.00 eV. The oxide's band edges are its bulk's in the same functional, lined up by the potential at its inner atoms. A glass's lie in the tails of its bands. The cell is neutral, so any charge on the defect comes from the electrodes, whose Fermi level sets it. Every value is for this cell's 8.0 × 10¹³ defects per cm², with no correction to a lone defect. Inside the oxide that density favours smaller charges, lowers a positive defect's levels and raises a negative one's. No value has vibrations or temperature.", "known_errors": "Against 10 measured barriers for electrons, in stacks with stoichiometric interfaces, HSE06 was 1.34 eV off on average (42% of their size), mostly too low. That failed our check, as it did no better between like cases than predicting no change. Against 8 measured barriers for electrons, in stacks with oxidised interfaces, HSE06 was 0.80 eV off on average (25% of their size), mostly too low. That failed our check, as it did no better between like cases than predicting no change. A defect's shift of the barrier had the measured sign in 9 of 9 cases in HSE06, as a median over sites, though 7 of those medians were under 0.1 eV. No formation energy or size of a shift was checked. Where this model's barriers differ from a real gate's, a defect inside the oxide can take another charge there, and its energy differs by about its charge times that. In r²SCAN, doubling the cell's area (at one k-point) lowered the formation energies of charged defects inside the oxide by 0.07 to 0.21 eV in HfO₂ (four cases, averaging 3.5% of their mean size) and by 0.4 to 0.5 eV in SiO₂ (three, 23%). It moved two in amorphous Al₂O₃ by −0.1 and +0.7 eV, the second of which had rebuilt the small cell's glass, and two at an interface by up to 0.06 eV. A harder search, from other random starts, agreed within 0.02 eV in 22 of 23 sampled cases, and lowered one O vacancy in a glass by 1.4 eV (23%). Both used only PET-MAD. Further starts from another learned potential lowered 5 of 50 cases by over 0.1 eV, by a median of 0.4 eV (19%) and up to 4.8, and the method says whether this case had those. No search annealed, so a lower form can still be missed, above all in a glass.", "notes": ["In r²SCAN the bonding also changed over 5 Å from the defect (Hf223–O302), which is particular to this model, and the bands' shifts include that dipole."], "conventions": "A formation energy exchanges atoms with H₂ molecules. Edges and peaks count from the Fermi level, and the near atoms' places from the defect, with z rising through the oxide from interface 1 to 2. The barrier runs from the Fermi level to the oxide's conduction edge. The bands' shift fades towards a far electrode because the two are shorted. The barrier's shift follows that of the bands back to the nearer interface, and a positive one raises the electrode's effective work function.", "electron_barrier_of_the_clean_interface_eV": {"HSE06": 1.71, "LAK": 1.32, "r²SCAN": 1.32, "PBEsol": 1.1}, "shift_of_that_barrier_eV": {"HSE06": 0.04, "LAK": 0.03, "r²SCAN": 0.03, "PBEsol": 0.03}, "agreement_of_the_functionals": {"formation_energy": "the same sign in all, with a spread of 0.21 eV, or 35% of its mean size", "shift_of_the_barrier": "the same sign in all, with a spread of 0.01 eV"}, "relaxed_structure": {"r²SCAN": {"bonds_angstrom": {"H314": {"Ta77": 1.75, "Ta101": 1.77, "Ta104": 1.78}}, "new_bonds_between_host_atoms_angstrom": {"Hf223–O302": 2.48}, "broken_bonds_angstrom": {"Ta77–N99": 3.08, "N121–Ta129": 2.86}, "largest_move_of_a_host_atom_angstrom": {"within 5 Å": 0.6, "beyond": 0.39}, "near_atoms_angstrom": {"H314": [0.0, 0.0, 0.0], "Ta77": [-0.9, 0.7, -1.32], "Ta101": [1.12, 0.98, 0.97], "Ta104": [-0.48, -1.44, 0.94], "N99": [-0.91, 0.58, 1.76], "N75": [-0.35, -1.52, -1.5], "N69": [1.41, 1.04, -1.32], "N98": [1.78, -1.11, 0.84], "Ta76": [1.76, -1.23, -1.49], "Ta93": [-2.84, 0.25, 0.85], "Ta102": [-1.2, 2.55, 0.97], "Ta78": [-2.42, -1.82, -1.1], "N59": [-3.1, 0.15, -1.43], "N70": [-1.3, 2.92, -1.24], "N121": [1.4, 1.0, 3.03], "N91": [0.89, 3.23, 0.97], "N127": [-0.39, -1.61, 3.08]}}}, "other_minima_without_the_electronic_search": {"r²SCAN": [{"eV_higher": 0.08, "bonded_to": "three Ta"}, {"eV_higher": 0.24, "bonded_to": "four Ta"}, {"eV_higher": 0.62, "bonded_to": "four Ta"}, {"eV_higher": 1.05, "bonded_to": "four Ta"}]}, "electrons": {"HSE06": {"oxide_edges_nearest_the_defect_in_the_clean_stack_eV": {"valence": -3.84, "conduction": 1.71}, "bader_charges": {"H314": -0.51, "Ta77": 1.64, "Ta101": 2.1, "Ta104": 1.96}, "their_changes_from_the_clean_stack": {"Ta77": -0.24, "Ta101": 0.31, "Ta104": -0.04}, "spin_on_the_near_atoms_muB": 0.0, "shift_of_the_oxide's_bands_eV_by_distance_from_that_interface": {"4 Å": 0.04, "7 Å": 0.03, "10 Å": 0.02, "13 Å": 0.02, "16 Å": 0.01}}, "LAK": {"oxide_edges_nearest_the_defect_in_the_clean_stack_eV": {"valence": -3.26, "conduction": 1.32}, "bader_charges": {"H314": -0.56, "Ta77": 1.72, "Ta101": 2.17, "Ta104": 2.04}, "their_changes_from_the_clean_stack": {"Ta77": -0.22, "Ta101": 0.3, "Ta104": -0.02}, "spin_on_the_near_atoms_muB": 0.0, "shift_of_the_oxide's_bands_eV_by_distance_from_that_interface": {"4 Å": 0.03, "7 Å": 0.02, "10 Å": 0.01, "13 Å": 0.01, "16 Å": 0.0}}, "r²SCAN": {"oxide_edges_nearest_the_defect_in_the_clean_stack_eV": {"valence": -3.12, "conduction": 1.32}, "bader_charges": {"H314": -0.51, "Ta77": 1.62, "Ta101": 2.07, "Ta104": 1.94}, "their_changes_from_the_clean_stack": {"Ta77": -0.23, "Ta101": 0.3, "Ta104": -0.02}, "spin_on_the_near_atoms_muB": 0.0, "shift_of_the_oxide's_bands_eV_by_distance_from_that_interface": {"4 Å": 0.04, "7 Å": 0.02, "10 Å": 0.01, "13 Å": 0.01, "16 Å": 0.0}}, "PBEsol": {"oxide_edges_nearest_the_defect_in_the_clean_stack_eV": {"valence": -2.79, "conduction": 1.1}, "bader_charges": {"H314": -0.47, "Ta77": 1.53, "Ta101": 1.95, "Ta104": 1.83}, "their_changes_from_the_clean_stack": {"Ta77": -0.23, "Ta101": 0.27, "Ta104": -0.02}, "spin_on_the_near_atoms_muB": 0.0, "shift_of_the_oxide's_bands_eV_by_distance_from_that_interface": {"4 Å": 0.03, "7 Å": 0.01, "10 Å": 0.01, "13 Å": 0.01, "16 Å": 0.0}}}, "run_times": ["survey of an interstitial's places with the learned potential PET-MAD (314 atoms): 111 s on 16 vCPUs (Intel Xeon).", "search of the defect's forms with the learned potential PET-MAD (314 atoms): 445 s on 16 vCPUs (AMD EPYC).", "relaxation with r²SCAN, 6 runs (313 to 314 atoms): 172 to 4,154 s each on 32 vCPUs (AMD EPYC, AMD EPYC 9755, Intel Xeon).", "single point with r²SCAN, 2 runs (313 atoms): 462 to 1,422 s each on 32 vCPUs (AMD EPYC).", "relaxations with a learned potential, and not DFT (314 atoms): 11 s on one shared H100.", "relaxation with r²SCAN, 4 runs (313 to 314 atoms): 22 to 31 s each on one H100.", "single point with r²SCAN, 2 runs (314 atoms): 26 to 72 s each on one H100.", "single point with HSE06 (313 atoms): 318 s on one H200.", "single point with HSE06 (314 atoms): 489 s on one H100.", "single point with LAK (313 atoms): 1,444 s on 32 vCPUs (AMD EPYC).", "single point with LAK (314 atoms): 98 s on one H100.", "single point with PBEsol (313 atoms): 758 s on 32 vCPUs (AMD EPYC).", "single point with PBEsol (314 atoms): 52 s on one H100."]}